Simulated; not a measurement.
{"formula": "C6H6CdN10O2S", "space_group": "P-1", "property": "spin–orbit splittings at the band edges", "method": {"name": "r²SCAN with spin–orbit coupling", "program": "dft", "known_error": "In our tests on 11 semiconductors with no atom heavier than tellurium, r²SCAN's split-off energies were typically 5% under the measured ones (in Carrier and Wei, arXiv:cond-mat/0403409), while its gaps are usually too narrow, and its spin splittings have had only one test against measurement (Sakano et al., arXiv:1205.3005)."}, "notes": ["The bands, and so the gap, were made self-consistent with spin–orbit coupling, with no atom moved.", "The crystal has an inversion, which with time reversal keeps every level twofold, so no band's spins are split.", "Coordinates of k are in the reciprocal axes of the conventional cell.", "The remaining notes are on the crystal's structure and ground state.", "r²SCAN makes azides too stable beside N₂. So an azide can seem stable though the real one would release energy by giving off N₂.", "The gap in r²SCAN+rVV10 is typically 20 to 30% too narrow, by our tests."], "values": {"r²SCAN_gap_without_the_coupling_eV": 3.32, "r²SCAN_gap_with_the_coupling_eV": 3.31, "valence_top_at": "near k = (−0.04, 0.54, 0.38)", "conduction_bottom_at": "near k = (0.13, 0.29, 0.5)", "valence_spin_splitting_meV": 0, "valence_spin_splitting_coefficient_α_eV_Å": 0, "conduction_spin_splitting_meV": 0, "conduction_spin_splitting_coefficient_α_eV_Å": 0}, "structure": {"cell": {"a": 6.535, "b": 9.841, "c": 10.751, "alpha": 64.88, "beta": 81.98, "gamma": 89.3}, "sites": [["Cd", "2i", 0.2335, 0.0103, 0.072], ["C", "2i", 0.0056, 0.3831, 0.183], ["C", "2i", 0.0976, 0.8569, 0.7485], ["C", "2i", 0.1493, 0.3125, 0.1312], ["C", "2i", 0.2521, 0.6728, 0.3368], ["C", "2i", 0.2792, 0.602, 0.4721], ["C", "2i", 0.3145, 0.8514, 0.3954], ["O", "2i", 0.4197, 0.5442, 0.7347], ["O", "2i", 0.4885, 0.1783, 0.364], ["N", "2i", 0.0834, 0.1642, 0.1745], ["N", "2i", 0.0784, 0.1486, 0.8793], ["N", "2i", 0.1518, 0.7256, 0.7401], ["N", "2i", 0.1659, 0.1895, 0.7628], ["N", "2i", 0.2438, 0.2298, 0.6489], ["N", "2i", 0.2734, 0.8266, 0.2913], ["N", "2i", 0.3192, 0.7174, 0.5091], ["N", "2i", 0.324, 0.6388, 0.0059], ["N", "2i", 0.3795, 0.758, 0.9858], ["N", "2i", 0.4354, 0.8829, 0.9632], ["H", "2i", -0.0053, 0.4979, 0.1684], ["H", "2i", 0.1954, 0.959, 0.6989], ["H", "2i", 0.222, 0.6238, 0.2681], ["H", "2i", 0.2935, 0.3605, 0.0646], ["H", "2i", 0.2774, 0.4849, 0.5439], ["H", "2i", 0.3449, 0.959, 0.3952], ["S", "2i", 0.3772, 0.6971, 0.6623]], "relaxed_in": "r²SCAN+rVV10", "starting_structure": "a measured one from the Crystallography Open Database"}, "ground_state": {"method": "r²SCAN+rVV10", "program": "dft", "energy_above_hull_meV_per_atom": 405, "magnetic_order": "none"}, "notes_on_the_results": {"notes": ["Without the coupling, neither edge is a threefold level that lies clear of the other bands, so no split-off energy is given."]}, "run_times": {"this_property": ["r²SCAN single point, 2 runs (52 atoms): 10 s (16 k-points) and 21 s (72 k-points) on 16 vCPUs (AMD EPYC).", "r²SCAN single point with band energies, 3 runs (52 atoms, 16 k-points): from 13 s (bands at 15 k-points) to 28 s (bands at 53 k-points) on 16 vCPUs (AMD EPYC), summing to 59 s.", "r²SCAN+SOC single point with band energies (52 atoms, 16 k-points, with a search for the band edges over many further k-points): 41 s on 16 vCPUs (AMD EPYC).", "Together these used 35 vCPU-minutes."]}}